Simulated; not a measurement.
{"material": "amorphous In₉₀Zn₁₀ oxide", "nominal_atomic_percent": {"In": 36.73, "O": 59.18, "Zn": 4.08}, "how_its_cells_were_made": "The learned potential PET-MAD-S 1.6 cooled 6 melts of about 98 atoms (starting temperature 3000 to 3600 K) at 71 to 600 K/ps, with its pressure corrected to DFT's, to 45% of their starting temperature, and then to 300 K in a few ps. VASP, in r²SCAN+rVV10 without spin, then relaxed each glass's atoms and volume at 0 K. Springs kept the hot anions from pairing. So fast a quench leaves more disorder than a real glass has, and the composition may really crystallise or unmix.", "cell": "Number 6 of 6. One cell's values scatter about the glass's.", "atoms_in_the_cell": {"In": 36, "O": 58, "Zn": 4}, "structure": {"method": "A learned potential's quench, last relaxed in r²SCAN+rVV10 by our DFT code.", "cubic_cell_side_angstrom": 10.927, "positions_angstrom": {"In": [[0.96, 8.97, 7.82], [3.41, 3.16, 5.45], [6.02, 8.62, 3.79], [3.49, 9.63, 10.16], [9.15, 8.5, 5.93], [1.35, 9.6, 1.86], [6.27, 7.56, 6.99], [10.74, 6.87, 2.57], [9.27, 1.32, 8.14], [7.89, 7.67, 0.62], [0.66, 3.83, 8.17], [9.14, 6.45, 8.32], [6.98, 9.99, 8.9], [1.72, 4.08, 2.24], [6.78, 10.83, 0.94], [1.59, 6.73, 10.12], [2.86, 8.89, 4.69], [9.9, 1.75, 1.66], [3.76, 6.96, 1.49], [7.26, 2.93, 10.08], [3.74, 0.63, 2.86], [4.59, 5.81, 4.39], [1.56, 1.6, 10.63], [3.32, 6.6, 7.32], [0.64, 0.58, 4.99], [8.33, 0.4, 5.31], [9.91, 4.71, 0.34], [10.43, 3.37, 4.95], [5.52, 0.09, 6.22], [7.07, 3.74, 6.38], [2.43, 1.06, 7.58], [5.7, 5.9, 10.06], [7.14, 2.44, 3.22], [10.21, 9.75, 10.31], [0.74, 6.23, 5.46], [4.6, 3.38, 1.58]], "O": [[2.88, 0.08, 1.01], [5.29, 4.15, 5.49], [6.69, 1.62, 5.08], [9.71, 7.04, 4.46], [7.3, 9.13, 2.21], [5.2, 6.18, 8.12], [2.03, 10.83, 9.29], [8.01, 8.3, 7.84], [2.84, 3.13, 0.61], [3.58, 5.17, 2.58], [1.98, 10.6, 3.62], [8.3, 0.73, 2.55], [6.17, 4.08, 2.62], [10.67, 4.68, 6.51], [4.21, 1.6, 6.69], [0.43, 4.93, 3.69], [10.52, 7.45, 7.01], [4.65, 10.29, 4.4], [5.5, 9.75, 10.55], [10.88, 1.93, 3.51], [10.19, 10.32, 8.28], [10.38, 5.15, 9.35], [3.28, 2.62, 3.38], [0.8, 5.8, 1.0], [0.31, 3.12, 0.94], [2.72, 8.14, 8.76], [4.17, 7.93, 3.21], [9.85, 1.6, 6.08], [8.46, 3.21, 0.87], [8.19, 9.43, 10.58], [0.11, 0.25, 0.68], [8.89, 6.11, 1.68], [7.54, 0.34, 7.31], [7.74, 5.84, 6.67], [7.3, 9.35, 5.27], [2.1, 5.35, 8.54], [10.9, 7.96, 9.63], [9.89, 10.07, 4.64], [5.95, 6.8, 1.04], [7.81, 6.2, 9.98], [3.62, 5.91, 10.63], [2.44, 8.31, 0.56], [1.43, 7.94, 3.32], [7.94, 3.12, 8.14], [5.58, 1.37, 1.96], [6.63, 6.56, 3.96], [2.42, 2.68, 8.91], [5.44, 3.82, 10.45], [1.74, 10.38, 6.39], [4.66, 7.51, 5.71], [1.96, 7.76, 6.16], [8.35, 3.82, 4.56], [1.52, 2.36, 6.05], [10.23, 8.78, 1.6], [10.75, 2.21, 9.23], [2.81, 5.23, 5.59], [7.52, 0.91, 10.13], [5.34, 9.52, 7.65]], "Zn": [[3.31, 4.13, 9.82], [7.08, 5.65, 2.28], [8.27, 5.8, 4.76], [9.09, 9.72, 2.86]]}}, "density": {"method": "The volume that VASP's r²SCAN+rVV10 gave after the learned potential's quench.", "known_error": "It was 4% from the measured density (root mean square) in 45 oxide glasses and dense films.", "g_per_cm3": 6.77}, "thermal_conductivity": {"method": "Calculated by the harmonic theory of Allen and Feldman, in r²SCAN+rVV10 without spin, by our plane-wave PAW DFT code. That relaxed the cell's atoms again at its volume, to 0.003 eV/Å, and found its force constants by perturbation theory, at 500 eV and Γ. They were interpolated to 4×4×4 wavevectors, with the long-ranged forces of the Born charges. A mode's diffusivity sums its couplings to the others by the heat flux, and we gave that sum's delta function a Gaussian's standard deviation of 0.98 meV, which is four spacings of the lower half of the modes. The modes have Bose–Einstein statistics, and the structure is frozen at every temperature. Anharmonicity, the long free paths of sound waves, any electrons' heat and a film's interfaces are left out.", "known_error": "It usually reads low, and it failed its check on films. For about 55 bulk oxide glasses at room temperature, it gave a median 0.8 of the measured value, and 0.65 to 1.1 for eight in ten. About a quarter of those were measured as diffusivities, which we multiplied by our own heat capacities. For 19 oxide and nitride films the median was 0.8 too, but that range was 0.5 to 1.6, and it predicted the changes between one laboratory's films no better than assuming none. In–Zn and In–Ga–Zn oxides read 0.45 to 0.75, and no oxide of Hf or Zr could be checked. Other temperatures are nearly unchecked, and the cold values can be much lower still, as Si₃N₄'s was at 100 K.", "cautions": ["Some of these results are doubtful; see the notes after them."], "at_300_k_w_per_m_k": 0.836, "along_x_y_and_z_at_300_k_w_per_m_k": [0.841, 0.85, 0.819], "by_temperature_w_per_m_k": {"100 K": 0.48, "150 K": 0.625, "200 K": 0.724, "250 K": 0.791, "300 K": 0.836, "400 K": 0.89, "500 K": 0.919, "600 K": 0.936}, "notes_on_the_results": {"cautions": ["In this cell, some interpolated modes away from Γ are imaginary, and are left out."]}}, "dielectric_response": {"method": "Perturbation theory in r²SCAN+rVV10 by our DFT code, on a shifted 2×2×2 mesh, with the ions' part from the harmonic modes at Γ. One soft mode can dominate that part in a cell.", "known_error": "These weren't themselves checked against measurements. In 356 oxide cells both constants were a median 2% above those of a method in VASP, whose static constant erred by about 25% against measured oxides. That one was 1.6 to 1.8 times too high for five of nine films with much La or Zr, and only 0.4 to 0.6 of the four highest measured constants, those of Nb₂O₅, SrTa₂O₆, LaLuO₃ and a bismuth borate.", "electronic_dielectric_constant": 4.55, "static_dielectric_constant": 17.1, "mean_born_charges_e": {"In": 3.25, "O": -2.16, "Zn": 2.13}}, "notes_on_the_results": {"remarks": ["1 of the 6 melts showed Bragg peaks at first, and ended amorphous only when cooled again, faster."]}, "run_times": ["r²SCAN+rVV10 relaxation, perturbation theory with a field and Allen–Feldman sums in our DFT code (98 atoms): 708 s on 16 vCPUs (AMD EPYC)."]}